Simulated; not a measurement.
{"formula": "MgAg3Zn2", "space_group": "Cmmm", "property": "relaxed structure and formation energy", "method": {"name": "r²SCAN", "program": "dft", "known_error": "On alloys and other crystals with few anions or none in our tests, it missed measured formation enthalpies by 0.05 eV per atom and volumes by 1.5% on average. Its competing phases and elements may have used any of our builds. Put on one zero, their energies agreed within 0.13 meV per atom in nine of ten, but about one magnetic run in fifty ended in another state."}, "notes": ["A learned potential took the relaxation's first steps, and DFT finished it. No distortion of lower symmetry was looked for, except any that an order of spins or orbitals brings, so the crystal may be unstable against one.", "The hull is built from a list of measured and predicted phases of these elements, in the same method. Most of those were relaxed by a learned potential and then loosely by DFT, which in a few left the potential's cell as it was.", "In our tests the cohesive energies of 22 transition metals missed by 0.4 eV per atom on average, and a compound carries its elements' errors in proportion.", "The states at the Fermi level are averaged over about 0.1 eV.", "A label such as Ag1 counts that element's sites, in the structure's order.", "The formation energy is relative to hcp Mg, fcc Ag and hcp Zn.", "Our list of phases has no other structure of this formula, so none was compared."], "values": {"formation_energy_eV_per_atom": -0.092, "energy_above_hull_meV_per_atom": 17, "cohesive_energy_eV_per_atom": 2.3, "band_gap_eV": 0.0, "states_at_fermi_level_per_eV_per_atom": 0.23, "unenhanced_sommerfeld_coefficient_mJ_per_K2_per_mol_of_atoms": 0.53, "density_g_per_cm3": 8.16, "volume_Å3_per_atom": 16.24, "magnetic_order": "none", "dimensions_of_bonding": 3, "is_polar": false, "nearest_neighbours_Å": {"Ag–Zn": 2.7, "Mg–Ag": 2.77}, "neighbours": {"Mg": "8 Ag (4 at 2.77 and 4 at 2.85 Å), 4 Zn at 3.12 Å and 2 Mg at 3.23 Å", "Ag1": "4 Zn at 2.70 Å, 4 Mg at 2.77 Å and 6 Ag (2 at 3.23 and 4 at 3.26 Å)", "Ag2": "6 Zn (2 at 2.73 and 4 at 2.78 Å), 2 Mg at 2.85 Å and 6 Ag (2 at 3.02, 2 at 3.23 and 2 at 3.26 Å)", "Zn": "8 Ag (2 at 2.70, 2 at 2.73 and 4 at 2.78 Å) and 2 Mg at 3.12 Å"}, "shortest_distances_of_other_pairs_Å": {"Zn–Zn": 3.23}, "lowest_mixture_of_other_formulas": [{"formula": "Ag6Zn7", "space_group": "R-3m", "share_of_atoms": 0.409, "formation_energy_eV_per_atom": -0.052, "structure_is_from": "Alexandria"}, {"formula": "MgAg3", "space_group": "Cmcm", "share_of_atoms": 0.365, "formation_energy_eV_per_atom": -0.13, "structure_is_by_analogy": true}, {"formula": "Mg2AgZn3", "space_group": "R-3m", "share_of_atoms": 0.226, "formation_energy_eV_per_atom": -0.176, "structure_is_from": "Alexandria"}], "energy_above_that_mixture_meV_per_atom": 17}, "structure": {"cell": {"a": 4.502, "b": 13.423, "c": 3.226}, "sites": [["Mg", "2a", 0, 0, 0], ["Ag", "2c", 0.5, 0, 0.5], ["Ag", "4j", 0, 0.1752, 0.5], ["Zn", "4i", 0, 0.339, 0]], "relaxed_in": "r²SCAN", "before_relaxation": {"source": "a calculated one from the Alexandria database", "space_group": "Cmmm", "cell": {"a": 4.306, "b": 12.865, "c": 3.649}, "sites": [["Mg", "2a", 0, 0, 0], ["Ag", "2c", 0.5, 0, 0.5], ["Ag", "4j", 0, 0.1698, 0.5], ["Zn", "4i", 0, 0.333, 0]]}}, "notes_on_the_results": {"notes": ["No lower state came from starting with parallel spins."]}, "run_times": {"relaxation_and_ground_state": ["The learned potential PET-MAD, first guess at the structure, which DFT may not use (6 atoms): 10 s on 4 vCPUs (AMD EPYC).", "r²SCAN single point, 5 runs (6 atoms): from 6 s (336 k-points, light settings) to 19 s (864 k-points) on 4 vCPUs (AMD EPYC), summing to 52 s.", "r²SCAN relaxation (6 atoms, 384 k-points, 5 steps): 12 s on 4 vCPUs (AMD EPYC).", "r²SCAN relaxation (6 atoms, 864 k-points, 10 steps): 18 s on 16 vCPUs (AMD EPYC).", "r²SCAN single point with band energies (6 atoms, 432 k-points, bands at 359 k-points): 9 s on 16 vCPUs (AMD EPYC).", "Together these used 12 vCPU-minutes."]}}